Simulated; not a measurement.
{"formula": "Nb6Mo5Pd", "space_group": "Immm", "property": "Bader charges", "method": {"name": "r²SCAN, with Bader's analysis of the density", "program": "our DFT code", "known_error": "In our tests on over 100 crystals, our DFT code's and VASP's mean charges of an element differed by 0.01 e in the median, and by about 0.3 e at most, in perchlorates, where our DFT code's match a calculation with all the electrons."}, "notes": ["Sites are numbered by element in the order of the structure's list, and are given only where an element's atoms differ by 0.05 e or more.", "A Bader charge is not an oxidation state: in a salt it's usually smaller, and in an alloy it also counts how the atoms share the space.", "Our own script averages the atoms' charges, and gives any maximum of the density on a bond between two like atoms of a non-metal or metalloid to those atoms.", "Electrons between the atoms, as in an electride, count as an atom's unless the density has a maximum there."], "structure": {"cell": {"a": 4.554, "b": 6.437, "c": 13.632}, "sites": [["Nb", "4g", 0, 0.2411, 0], ["Nb", "8l", 0, 0.2539, 0.3307], ["Mo", "2b", 0, 0.5, 0.5], ["Mo", "4i", 0, 0, 0.1672], ["Mo", "4j", 0.5, 0, 0.3368], ["Pd", "2c", 0.5, 0.5, 0]], "relaxed_in": "r²SCAN", "starting_structure": "a calculated one from the Alexandria database"}, "values": {"mean_charges_e": {"Nb": 0.69, "Mo": -0.57, "Pd": -1.26}, "charges_of_unlike_sites_e": {"Nb1": 0.72, "Nb2": 0.67}, "mean_basin_volumes_Å3": {"Nb": 14.9, "Mo": 18.2, "Pd": 19.4}}, "ground_state": {"method": "r²SCAN", "program": "our DFT code", "energy_above_hull_meV_per_atom": 22, "magnetic_order": "none"}, "run_times": {"this_property": ["Our DFT code, r²SCAN single point with Bader charges (12 atoms, 480 k-points): 17 s on 16 vCPUs (AMD EPYC)."]}}